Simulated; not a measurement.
{"formula": "Ba4TiIrO8", "space_group": "Cmmm", "property": "lattice thermal conductivity", "of": {"temperature_K": 300}, "method": {"name": "harmonic phonons by finite displacements in r²SCAN", "program": "The DFT code for the forces and phonopy 4.13 for the interpolation, with our own scripts for the force constants and sums"}, "notes": ["Its magnetic state has less symmetry than its space group, as has any distortion that comes with it, which can split modes, and where it makes two kinds of one named point, the softer is listed.", "Wavevectors q are in the reciprocal axes of the conventional cell. After ≡ comes the shortest equivalent one.", "The values leave out spin–orbit coupling.", "The remaining notes are on the crystal's structure and ground state.", "The magnetic orders were compared without spin–orbit coupling, which is strong on Ir, and can change which is lowest.", "r²SCAN can choose the wrong magnetic order, or give one to a crystal that really has none."], "caution": "Some of these results are doubtful; see the notes after them.", "structure": {"cell": {"a": 5.714, "b": 13.293, "c": 5.664}, "sites": [["Ba", "4i", 0, 0.3566, 0], ["Ba", "4j", 0, 0.1442, 0.5], ["Ti", "2a", 0, 0, 0], ["Ir", "2c", 0.5, 0, 0.5], ["O", "4i", 0, 0.1489, 0], ["O", "4j", 0, 0.3478, 0.5], ["O", "8o", 0.2451, 0, 0.2493]], "relaxed_in": "r²SCAN", "starting_structure": "a calculated one, made by putting other elements into a structure from the Materials Project or the Crystallography Open Database and relaxing it with the learned potential PET-OMat"}, "values": {"conductivity_W_per_m_K": null}, "ground_state": {"method": "r²SCAN", "program": "dft", "energy_above_hull_meV_per_atom": 0, "magnetic_order": "antiferromagnetic"}, "notes_on_the_results": {"notes": ["No conductivity was calculated, since the Boltzmann equation needs every phonon to be real.", "Harmonic force constants are symmetric, but those from this crystal's frozen waves depart from that by up to 0.56 eV/Å², where under 0.01 is usual. So the waves' forces are unsound, perhaps because the electrons didn't keep one state as the atoms moved, and they don't show whether the crystal would distort. None of the spectrum's numbers counts as a value.", "With so small a gap the electrons are smeared by 0.15 eV, as a metal's are, which can put some of them across it.", "There are imaginary modes at 8 of the 8 wavevectors that were calculated. The lowest calculated mode is 1101i cm⁻¹ at q = (1, 0, 1/2) ≡ (0, 1, 1/2). It has 83% of its kinetic energy on O and 17% on Ti. O moves furthest.", "In a magnet with a gap, an imaginary mode of over half the spectrum's highest frequency may mean that the electrons' calculated state is itself unstable, or nearly so, to another order of charges or orbitals. Its size may then be far off, and it needn't show that the real crystal distorts.", "The remaining notes are on the crystal's structure and ground state.", "Without a U, the gap in r²SCAN of a compound with moments on an open d shell can be several times too narrow.", "Spin–orbit coupling takes the ground state's largest spin moment from 0.45 to 0.28 μB."], "on_the_method": {"known_error": "This calculation's forces are unsound, so the errors that the method had in our tests don't apply to it."}}, "run_times": {"this_property": ["r²SCAN single point, 119 runs (spin-polarised): from 40 s (28 atoms, 96 k-points) to 5.7 min (56 atoms, 48 k-points) on 16 vCPUs, summing to 6.5 h.", "phonopy, phonon spectrum and thermal properties from given force constants (14 atoms): 2 s on 4 vCPUs (AMD EPYC).", "phonopy, phonon density of states from given force constants (14 atoms): 2 s on 4 vCPUs (AMD EPYC).", "Together these used 104 vCPU-hours."]}}